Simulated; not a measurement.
{"formula": "CaRh5Sb2", "space_group": "Immm", "property": "Mössbauer parameters", "of": {"nucleus": "121Sb"}, "method": {"name": "r²SCAN", "program": "dft", "known_error": "In our tests its isomer shifts missed 16 measured ones by 0.5 mm/s on average, and its quadrupole couplings missed 83 measured ones of various elements, three of them Sb's, by 10% in the median."}, "notes": ["The parameters are for atoms at rest. Velocities are for the γ ray of 37.13 keV. The coupling is eQVzz, for the ground level's tabulated quadrupole moment Q of −543 mb (Stone, IAEA, INDC(NDS)-0833, 2021).", "The isomer shift is against InSb, from the density at the nucleus by a straight line that is fitted to the measured shifts of 16 sites. In our tests that line put InSb itself at +0.47 mm/s, and not at zero. How well it ranks similar crystals hasn't been tested.", "Spin–orbit coupling is left out, which can move the gradients at and beside Sb. In our tests it moved some heavy elements' by next to nothing, and Bi's in Bi₂Se₃ by over half."], "values": {"sites": {"Sb": {"isomer_shift_mm_per_s": 2.33, "quadrupole_coupling_mm_per_s": -5.49, "Vzz_1e21_V_per_m2": 12.5, "asymmetry": 0.65, "Vzz_axis": "along a"}}}, "structure": {"cell": {"a": 3.913, "b": 7.231, "c": 10.327}, "sites": [["Ca", "2a", 0, 0, 0], ["Rh", "2d", 0.5, 0, 0.5], ["Rh", "8l", 0, 0.1921, 0.3641], ["Sb", "4j", 0.5, 0, 0.2525]], "relaxed_in": "r²SCAN", "starting_structure": "a guess, made by putting other elements into a known structure and scaling its cell"}, "ground_state": {"method": "r²SCAN", "program": "dft", "energy_above_hull_meV_per_atom": 123, "magnetic_order": "none"}, "notes_on_the_results": {"notes": ["By Löwdin's projections, Sb's valence shell holds 1.49 s and 3.29 p electrons, of which the p orbital along the axis of Vzz holds 1.04 electrons, and the two across it 1.13 each on average. These counts move charge from anions to cations, so they compare only between sites with like neighbours, and to about 0.03 electron. In our tests an imbalance of under 0.2 electron followed the gradient poorly. In a few test crystals an s electron was worth about −19 mm/s of shift, and a p electron +1."]}, "run_times": {"this_property": ["r²SCAN single point with electric field gradients, 2 runs (8 atoms): 13 s (1,536 k-points) and 17 s (3,072 k-points) on 16 vCPUs (AMD EPYC).", "r²SCAN single point (8 atoms, 640 k-points): 24 s on 4 vCPUs (AMD EPYC).", "Together these used 9.6 vCPU-minutes."]}}